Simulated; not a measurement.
{"formula": "CdSe", "space_group": "P6_3mc", "property": "a first look at the mean thermal expansion and, from orthorhombic up, each axis's", "method": {"name": "quasi-harmonic phonons in a learned potential, starting from the crystal as relaxed in r²SCAN+rVV10", "program": "the learned potential PET-OMat", "settings": {"potential": "PET-OMat"}, "run_in": "PET-OMat", "by_quantity": ["bulk modulus: PET-OMat, Reuss's bound at 300 K, on a structure that the potential relaxed and DFT didn't", "Grüneisen parameter: PET-OMat, quasi-harmonic to first order, on a structure that the potential relaxed and DFT didn't, at 300 K", "heat capacity: PET-OMat, quasi-harmonic to first order, at constant pressure, on a structure that the potential relaxed and DFT didn't, at 300 K", "linear thermal expansion: PET-OMat, quasi-harmonic to first order, on a structure that the potential relaxed and DFT didn't, at 300 K; a mean over directions", "mean linear thermal expansion: PET-OMat, quasi-harmonic to first order, on a structure that the potential relaxed and DFT didn't; a mean over directions"], "in_general": "The potential, not DFT, relaxes the crystal, whose phonons are calculated with it pulled and pushed. Grüneisen's relation gives the expansion, at the volume of 0 K. A potential's phonons can change erratically with strain. Which axis expands most is often wrong. The potential gives the forces and stresses. Our own scripts relax the crystal and take its compliance and force constants by finite differences, phonopy interpolates those, and the scripts sum over the modes.", "caveats": ["This first-order formula was chosen here over the full quasi-harmonic one because it matched measured expansions better, and this crystal may have been among those compared."]}, "caution": "Some of these results are doubtful; see the notes after them.", "structure": {"cell": {"a": 4.317, "c": 7.041}, "sites": [["Cd", "2b", "1/3", "2/3", 0], ["Se", "2b", "1/3", "2/3", 0.3759]], "relaxed_in": "r²SCAN+rVV10", "starting_structure": "a measured one from the Crystallography Open Database"}, "values": {"mean_linear_thermal_expansion_at_300_K_by_a_learned_potential_in_10⁻⁶/K": 9.1, "mean_linear_thermal_expansion_from_300_to_1000_K_by_a_learned_potential_in_10⁻⁶/K": 9.4, "mean_Grüneisen_parameter_at_300_K_by_a_learned_potential": 0.88, "thermal_pressure_coefficient_at_300_K_by_a_learned_potential_in_MPa/K": 1.18, "Reuss_bulk_modulus_at_300_K_by_a_learned_potential_in_GPa": "42.1 (and 44.4 at 0 K without vibrations)", "heat_capacity_at_constant_pressure_at_300_K_by_a_learned_potential_in_J/(K·mol_of_atoms)": 24.4, "thermal_expansion_along_a_at_300_K_by_a_learned_potential_in_10⁻⁶/K": 5.9, "thermal_expansion_along_b_at_300_K_by_a_learned_potential_in_10⁻⁶/K": 5.9, "thermal_expansion_along_c_at_300_K_by_a_learned_potential_in_10⁻⁶/K": 15.5}, "notes_on_the_results": {"notes": ["Thermal expansion, quasi-harmonic to first order, in the learned potential PET-OMat, which learned PBE. The potential itself relaxed the crystal, to 29.88 Å³ per atom, and every value here is for that structure, which DFT didn't relax. The phonons are on a dense mesh, with the crystal pulled and pushed a little. The axes are those of its cell in P6_3mc, with a = 4.39 and c = 7.16 Å. The values along them are very unsure: the length of our pulls alone can part two equivalent directions by 10 × 10⁻⁶/K, as it did when hcp Zr was treated as orthorhombic. It leaves out electrons, spins, defects, melting and other changes of phase, and any anharmonicity beyond the modes' shift with strain.", "At 300 K the mean linear coefficient is 9.1 × 10⁻⁶/K: 5.9 across c and 15.5 along c. The mean coefficient is 5.7 at 100 K, 8.4 at 200 K, 9.3 at 400 K, 9.4 at 500 K, 9.5 at 700 K and 9.6 at 1000 K, and averages 9.4 from 300 to 1000 K. The modes and the stiffness are kept as at 0 K, so a real crystal's coefficient usually rises further when hot.", "At 300 K the coefficient is the mean Grüneisen parameter, 0.88, times the heat capacity, 1.34 J/(K cm³), over three times the bulk modulus, 43.5 GPa by Reuss's bound, all at the volume that zero-point motion gives at 0 K. The first two multiply to the thermal pressure coefficient, by which the pressure rises at fixed volume: 1.18 MPa/K.", "The lowest third of the modes, at 44 cm⁻¹ on average and with 71% of their kinetic energy on Cd, have a Grüneisen parameter of −0.75, and add −2.6 × 10⁻⁶/K to the mean coefficient. For the middle third (132 cm⁻¹, 53% on Cd) those are 1.61 and 5.5, and for the highest (171 cm⁻¹, 75% on Se) 1.85 and 6.2.", "Modes with a negative Grüneisen parameter, which stiffen as the crystal swells, take 2.7 × 10⁻⁶/K from the mean coefficient, which is 23% of what the rest adds. They lie at 42 cm⁻¹ on average, with 70% of their kinetic energy on Cd.", "If the cell were held, the thermal pressure would grow by 1.04 across c and 1.47 along c, in MPa/K. The compliances that turn that into strain, at the volume of 0 K, are S₁₁ + S₁₂ = 12.9, S₁₃ = −5.11 and S₃₃ = 17.7 per TPa.", "Zero-point motion changes the static crystal's volume by +0.38%, and warming to 300 K by a further +0.53%. That takes the bulk modulus from the static crystal's 44.4 GPa to 42.1. The heat capacity at 300 K is 24.2 J/(K·mol of atoms) at constant volume, and 24.4 at constant pressure."], "on_the_method": {"caveats": ["The phonons are on a dense mesh, with the crystal pulled and pushed a little. The axes are those of its cell in P6_3mc, with a = 4.39 and c = 7.16 Å. The values along them are very unsure: the length of our pulls alone can part two equivalent directions by 10 × 10⁻⁶/K, as it did when hcp Zr was treated as orthorhombic. It leaves out electrons, spins, defects, melting and other changes of phase, and any anharmonicity beyond the modes' shift with strain."]}}, "run_times": {"this_calculation": ["The learned potential PET-OMat, relaxation (4 atoms): 9 s on 4 vCPUs (AMD EPYC).", "The learned potential PET-OMat, relaxation, and quasi-harmonic phonons in supercells (4-atom unit cell): 64 s on 4 vCPUs (AMD EPYC).", "Together these used 4.9 vCPU-minutes."]}}